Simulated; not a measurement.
{"subject": "A step of wet etching: the Si–O bond of Si(OSiH₃)₂(OH)–OH, attacked in water by HF₂⁻, with 3 further water molecules", "context": "The cluster is a free molecule that stands for one site of SiO₂, with no lattice to hold it. The etchant is met in buffered and dilute HF. Clusters and etchants are crossed systematically, so this needn't be a workable etch, and one step's rate isn't a film's etch rate.", "cluster_smiles": "O[Si:1](O[SiH3])(O[SiH3])[OH:2]", "etchant_smiles": "[F-:3].F", "numbered_atoms": "1 is the centre, 2 leaves it, and 3 or an atom like it attacks. Protons on N, O, S and halogens are free to move, so the names are of the starting forms.", "total_charge": -1, "method": {"search": "A learned potential (OrbMol-v2), with a correction for the solvent that we fitted to DFT, searched at random for the complexes, intermediates and saddles, with protons passing directly or by way of the other molecules. It kept only paths on which the named etchant breaks the named bond, though a water may bind the centre too, and which leave the cluster's other bonds whole. So an attack by another of the molecules, on another bond or on a capping group may be faster. Most of that search ran on a quicker network that we taught to copy the potential, which then refined the lowest. All structures are closed shells, so no path by way of radicals, or of the solid's own electrons and holes, was searched.", "structures_and_vibrations": "B3LYP-D4 in PySCF, in a C-PCM continuum of water with SMD's radii (but at least 2 Å for metals), then converged the lowest candidates, followed each saddle downhill to both its ends by relaxations in short steps, and gave the vibrations, by differences of its forces. Its basis is def2-SVP on H to F, and def2-TZVP on heavier atoms without the main groups' f functions, with diffuse functions on N, chalcogens and halogens. Every structure, vibration and energy here is from DFT or beyond. ", "energies": "Final energies are single points by PySCF, in the def2-TZVPD basis with density fitting, in SMD's continuum of water at 25 °C, with SMD18's radii for Br and I and at least 2 Å for each metal. Elements past Kr have def2's scalar-relativistic core potentials, and there is no other relativity, no spin–orbit coupling and no counterpoise correction. The second continuum is C-PCM, with 1.2 times the van der Waals radii (1.32 Å for H, and at least 2.4 Å for metals) and no surface tensions. The values in a vacuum are on the same structures. There most ions with two or more negative charges don't bind their last electrons, which only the basis holds in. CCSD(T) is a composite estimate of its basis limit in a vacuum, with ωB97M-V's solvation energy added: Hartree–Fock in quadruple zeta, MP2's correlation extrapolated from triple and quadruple zeta (both by PySCF), and Psi4's DLPNO-CCSD(T) less its local MP2 in triple zeta, with its normal cut-offs, but for a tight one on pairs and looser ones on triples. The bases are jun-cc-pV(n+d)Z for H, B to F and Al to Cl, cc-pwCVnZ for the d block, and aug-cc-pwCVnZ less its highest diffuse shell for the heavier p block, with core potentials from Cu on. The d block's outer cores and the heavier p block's d shells are correlated, and other cores are frozen. On 14 small reactions of ours, the local approximation was 0.014 eV (0.6% of their mean size) from canonical CCSD(T) on average, and at most 0.04 eV (3%), and bound every complex a little too weakly.", "charges_and_bond_orders": "Charges, Wiberg's bond orders (both in intrinsic atomic orbitals) and frontier levels are ωB97M-V's in SMD. Atoms are numbered by their lines in that point's own structure, and angles are in degrees.", "free_energies": "A free energy adds to each method's energy the zero-point and thermal terms of a rigid rotor and harmonic oscillator, with Grimme's free-rotor entropy for soft modes, at 1 mol/L. Each state is the lowest arrangement that was found for it, with no symmetry number or entropy of conformers, so values are for one bond. Changes of conformer and of hydrogen bonds, the moves of protons away from an intermediate's centre or within the reactants' and products' complexes, and a metal's uptake of water are all taken to be fast.", "barriers_and_rates": "The barrier is the largest rise in free energy along the path, from the separate reactants, their complex, or any intermediate that is reached before that rise's top. B3LYP-D4, with estimated thermal terms, judges which minima off the path are so reached. But where such a minimum seemed deep enough to raise the barrier, and its way in lay within about 30 kJ/mol of that top, ωB97M-V at 25 °C settles it for all methods. Every method's barrier is along the path that is lowest by ωB97M-V, which needn't be its own lowest. Rates are Eyring's, with no tunnelling or recrossing. The continuum is that of pure water at 25 °C at every temperature, which is a rough stand-in for a hot or concentrated bath, and its own entropy is counted in the energy. Bringing molecules together costs a gas's entropy here, so a barrier from the separate reactants probably grows too fast with temperature, by roughly 15 kJ/mol in 100 K, and these rates give no reliable activation energy."}, "known_errors": "These calculations missed their check against measurements, in every method. On 31 measured rates of molecules in water, ωB97M-V's barriers are 13 kJ/mol (17%) off on average, which is over a hundredfold in rate. It orders 49 of 53 clearly different pairs of molecules' rates rightly, but its differences are about as far off as the measured ones are large. Against 19 etch rates of Si, Ge and their compounds, each taken as one site's barrier, it's 27 kJ/mol (30%) off, and orders only 16 of 21 clear pairs rightly, so it doesn't predict selectivities. Its 22 activation energies are 30 kJ/mol (51%) too low on average. No molecule tested an oxidation, fluoride's attack on Si, or any bond of Si or Ge but Si–O, and nothing tested HfO₂, ZrO₂, a low-k film or any III–V compound but AlN. For Si–O bonds, ωB97M-V's barriers are 13 kJ/mol (19%) too high on average for four methylsiloxanes with H₃O⁺ and OH⁻, but 30 (30%) too low against six etch rates of silica. In our own tests, three new searches in place of the one, with an earlier and less thorough way of following them up, moved 102 barriers by 4 kJ/mol (6%) on average, 13 of them by over 10, and by at most 26. Converging and vibrating the structures again in a triple-zeta basis on every atom moved 21 smaller cases' barriers by 1.2 kJ/mol (1.4%) on average, and by at most 4. The forces leave out the grid's response. Adding it, on a finer grid, moved 34 structures' free energies by 0.3 kJ/mol on average (0.4% of a typical barrier), and by at most 3.", "separate_reactants": {"about": "The zero of every level is the cluster alone at 1 mol/L, and the etchant together with its waters at 1 mol/L, each in the continuum. The etchant's waters are arranged as in a further search, for forms with fewer hydrogen bonds, whose softer vibrations lower the free energy. ", "cluster": {"centre": "Si2", "centre's_charge": 1.96, "centre's_neighbours": [{"atoms": "Si2–O3", "group": "OH, which leaves", "length_ang": 1.636, "bond_order": 0.75, "charge": -0.91, "hydrogen_bonds_accepted": 0}, {"atoms": "Si2–O1", "group": "OH", "length_ang": 1.633, "bond_order": 0.76, "charge": -0.91, "hydrogen_bonds_accepted": 0, "angle_from_the_leaving_atom": 113}, {"atoms": "Si2–O4", "group": "O(Si)", "length_ang": 1.619, "bond_order": 0.72, "charge": -1.02, "hydrogen_bonds_accepted": 0, "angle_from_the_leaving_atom": 106}, {"atoms": "Si2–O6", "group": "O(Si)", "length_ang": 1.619, "bond_order": 0.73, "charge": -1.02, "hydrogen_bonds_accepted": 0, "angle_from_the_leaving_atom": 112}], "highest_filled_eV": -11.099, "lowest_empty_eV": 0.637, "imaginary_modes_counted_as_real_per_cm": ["16i"]}, "etchant_with_its_waters": {"molecules": "HF₂⁻ + 3 H₂O", "highest_filled_eV": -11.33, "imaginary_modes_counted_as_real_per_cm": ["52i"]}}, "mechanism": "associative: the centre takes a new group, and the bond breaks afterwards", "lowest_path_found": [{"point": "the reactants' complex", "molecules": "Si₃H₈O₄ + HF₂⁻ + 3 H₂O", "free_energy_at_25_C_kJ_per_mol": {"ωB97M-V": 20.9, "PBE0-D3(BJ)": 14.4, "r²SCAN-D4": 7.7, "LC-ωPBE-D3(BJ)": 25.2, "CCSD(T)": 29.1, "ωB97M-V in C-PCM": 16.1}, "energy_without_thermal_terms_by_ωB97M-V_kJ_per_mol": -59.9, "centre": "Si2", "centre's_charge": 1.94, "centre's_neighbours": [{"atoms": "Si2–O7", "group": "OH, which leaves", "length_ang": 1.635, "bond_order": 0.74, "charge": -0.92, "hydrogen_bonds_accepted": 1}, {"atoms": "Si2–O1", "group": "OH", "length_ang": 1.621, "bond_order": 0.8, "charge": -0.94, "hydrogen_bonds_accepted": 0, "angle_from_the_leaving_atom": 113}, {"atoms": "Si2–O3", "group": "O(Si)", "length_ang": 1.627, "bond_order": 0.71, "charge": -1.02, "hydrogen_bonds_accepted": 0, "angle_from_the_leaving_atom": 106}, {"atoms": "Si2–O5", "group": "O(Si)", "length_ang": 1.626, "bond_order": 0.72, "charge": -1.02, "hydrogen_bonds_accepted": 0, "angle_from_the_leaving_atom": 111}]}, {"point": "saddle 1", "what": "Between the two ends of its descents, Si2–F8 forms.", "unstable_mode_per_cm": "146i", "that_mode_mostly_changes": ["Si2–F8"], "free_energy_at_25_C_kJ_per_mol": {"ωB97M-V": 59.0, "PBE0-D3(BJ)": 62.6, "r²SCAN-D4": 51.2, "LC-ωPBE-D3(BJ)": 68.1, "CCSD(T)": 69.2, "ωB97M-V in C-PCM": 57.2}, "energy_without_thermal_terms_by_ωB97M-V_kJ_per_mol": -28.9, "centre": "Si2", "centre's_charge": 1.9, "centre's_neighbours": [{"atoms": "Si2–O7", "group": "OH, which leaves", "length_ang": 1.659, "bond_order": 0.71, "charge": -0.88, "hydrogen_bonds_accepted": 1}, {"atoms": "Si2–O1", "group": "OH", "length_ang": 1.655, "bond_order": 0.72, "charge": -0.88, "hydrogen_bonds_accepted": 1, "angle_from_the_leaving_atom": 119}, {"atoms": "Si2–O3", "group": "O(Si)", "length_ang": 1.635, "bond_order": 0.72, "charge": -1.01, "hydrogen_bonds_accepted": 0, "angle_from_the_leaving_atom": 116}, {"atoms": "Si2–O5", "group": "O(Si)", "length_ang": 1.656, "bond_order": 0.66, "charge": -1.03, "hydrogen_bonds_accepted": 0, "angle_from_the_leaving_atom": 99}, {"atoms": "Si2–F8", "group": "F", "length_ang": 2.238, "bond_order": 0.2, "charge": -0.67, "hydrogen_bonds_accepted": 1, "angle_from_the_leaving_atom": 79}]}, {"point": "intermediate 1", "what": "an adduct", "molecules": "Si₃H₈O₄F⁻ + HF + 3 H₂O", "free_energy_at_25_C_kJ_per_mol": {"ωB97M-V": 39.3, "PBE0-D3(BJ)": 40.3, "r²SCAN-D4": 29.4, "LC-ωPBE-D3(BJ)": 46.6, "CCSD(T)": 45.1, "ωB97M-V in C-PCM": 35.0}, "energy_without_thermal_terms_by_ωB97M-V_kJ_per_mol": -52.9, "centre": "Si2", "centre's_charge": 1.9, "centre's_neighbours": [{"atoms": "Si2–O7", "group": "OH, which leaves", "length_ang": 1.693, "bond_order": 0.66, "charge": -0.88, "hydrogen_bonds_accepted": 1}, {"atoms": "Si2–O1", "group": "OH", "length_ang": 1.689, "bond_order": 0.67, "charge": -0.88, "hydrogen_bonds_accepted": 1, "angle_from_the_leaving_atom": 120}, {"atoms": "Si2–O3", "group": "O(Si)", "length_ang": 1.766, "bond_order": 0.53, "charge": -1.02, "hydrogen_bonds_accepted": 1, "angle_from_the_leaving_atom": 91}, {"atoms": "Si2–O5", "group": "O(Si)", "length_ang": 1.672, "bond_order": 0.66, "charge": -1.01, "hydrogen_bonds_accepted": 0, "angle_from_the_leaving_atom": 120}, {"atoms": "Si2–F8", "group": "F", "length_ang": 1.72, "bond_order": 0.48, "charge": -0.65, "hydrogen_bonds_accepted": 0, "angle_from_the_leaving_atom": 88}]}, {"point": "saddle 2", "what": "Between the two ends of its descents, H21 moves from O11 to O7 and H24 moves from F9 to O11.", "unstable_mode_per_cm": "601i", "that_mode_mostly_changes": ["O7–H21", "O11–H21", "F9–H24"], "free_energy_at_25_C_kJ_per_mol": {"ωB97M-V": 52.5, "PBE0-D3(BJ)": 49.3, "r²SCAN-D4": 34.3, "LC-ωPBE-D3(BJ)": 56.0, "CCSD(T)": 65.0, "ωB97M-V in C-PCM": 47.2}, "energy_without_thermal_terms_by_ωB97M-V_kJ_per_mol": -31.2, "centre": "Si2", "centre's_charge": 1.9, "centre's_neighbours": [{"atoms": "Si2–O7", "group": "OH, which leaves", "length_ang": 1.769, "bond_order": 0.52, "charge": -0.82, "hydrogen_bonds_accepted": 1}, {"atoms": "Si2–O1", "group": "OH", "length_ang": 1.683, "bond_order": 0.68, "charge": -0.88, "hydrogen_bonds_accepted": 1, "angle_from_the_leaving_atom": 91}, {"atoms": "Si2–O3", "group": "O(Si)", "length_ang": 1.667, "bond_order": 0.67, "charge": -1.02, "hydrogen_bonds_accepted": 0, "angle_from_the_leaving_atom": 89}, {"atoms": "Si2–O5", "group": "O(Si)", "length_ang": 1.668, "bond_order": 0.67, "charge": -1.02, "hydrogen_bonds_accepted": 0, "angle_from_the_leaving_atom": 91}, {"atoms": "Si2–F8", "group": "F", "length_ang": 1.761, "bond_order": 0.46, "charge": -0.64, "hydrogen_bonds_accepted": 0, "angle_from_the_leaving_atom": 179}], "other_changing_bonds": [{"atoms": "O7–H21", "length_ang": 1.267, "bond_order": 0.36}, {"atoms": "F9–H24", "length_ang": 1.263, "bond_order": 0.31}, {"atoms": "O11–H21", "length_ang": 1.155, "bond_order": 0.48}, {"atoms": "O11–H24", "length_ang": 1.109, "bond_order": 0.53}]}, {"point": "intermediate 2", "what": "an adduct", "molecules": "Si₃H₉O₄F + F⁻ + 3 H₂O", "free_energy_at_25_C_kJ_per_mol": {"ωB97M-V": 40.9, "PBE0-D3(BJ)": 45.3, "r²SCAN-D4": 31.1, "LC-ωPBE-D3(BJ)": 50.3, "CCSD(T)": 48.7, "ωB97M-V in C-PCM": 37.9}, "energy_without_thermal_terms_by_ωB97M-V_kJ_per_mol": -52.9, "centre": "Si2", "centre's_charge": 1.91, "centre's_neighbours": [{"atoms": "Si2–O7", "group": "OH₂, which leaves", "length_ang": 1.877, "bond_order": 0.41, "charge": -0.73, "hydrogen_bonds_accepted": 0}, {"atoms": "Si2–O1", "group": "OH", "length_ang": 1.65, "bond_order": 0.76, "charge": -0.93, "hydrogen_bonds_accepted": 0, "angle_from_the_leaving_atom": 93}, {"atoms": "Si2–O3", "group": "O(Si)", "length_ang": 1.661, "bond_order": 0.67, "charge": -1.03, "hydrogen_bonds_accepted": 0, "angle_from_the_leaving_atom": 87}, {"atoms": "Si2–O5", "group": "O(Si)", "length_ang": 1.662, "bond_order": 0.67, "charge": -1.03, "hydrogen_bonds_accepted": 0, "angle_from_the_leaving_atom": 86}, {"atoms": "Si2–F8", "group": "F", "length_ang": 1.721, "bond_order": 0.48, "charge": -0.63, "hydrogen_bonds_accepted": 0, "angle_from_the_leaving_atom": 176}]}, {"point": "saddle 3", "what": "Between the two ends of its descents, Si2–O7 breaks.", "unstable_mode_per_cm": "85i", "that_mode_mostly_changes": ["Si2–O7"], "free_energy_at_25_C_kJ_per_mol": {"ωB97M-V": 36.3, "PBE0-D3(BJ)": 42.1, "r²SCAN-D4": 30.2, "LC-ωPBE-D3(BJ)": 47.2, "CCSD(T)": 43.3, "ωB97M-V in C-PCM": 35.5}, "energy_without_thermal_terms_by_ωB97M-V_kJ_per_mol": -50.2, "note": "By ωB97M-V, with the thermal terms, it lies under a neighbouring minimum, and so is no barrier from that side.", "centre": "Si2", "centre's_charge": 1.93, "centre's_neighbours": [{"atoms": "Si2–O7", "group": "OH₂, which leaves", "length_ang": 2.176, "bond_order": 0.25, "charge": -0.73, "hydrogen_bonds_accepted": 0}, {"atoms": "Si2–O1", "group": "OH", "length_ang": 1.634, "bond_order": 0.79, "charge": -0.93, "hydrogen_bonds_accepted": 0, "angle_from_the_leaving_atom": 86}, {"atoms": "Si2–O3", "group": "O(Si)", "length_ang": 1.641, "bond_order": 0.69, "charge": -1.02, "hydrogen_bonds_accepted": 0, "angle_from_the_leaving_atom": 82}, {"atoms": "Si2–O5", "group": "O(Si)", "length_ang": 1.638, "bond_order": 0.7, "charge": -1.02, "hydrogen_bonds_accepted": 0, "angle_from_the_leaving_atom": 84}, {"atoms": "Si2–F8", "group": "F", "length_ang": 1.666, "bond_order": 0.54, "charge": -0.62, "hydrogen_bonds_accepted": 0, "angle_from_the_leaving_atom": 178}], "other_imaginary_modes_counted_as_real_per_cm": ["15i"]}, {"point": "the products' complex", "molecules": "Si₃H₇O₃F + F⁻ + 4 H₂O", "free_energy_at_25_C_kJ_per_mol": {"ωB97M-V": 21.7, "PBE0-D3(BJ)": 19.3, "r²SCAN-D4": 11.2, "LC-ωPBE-D3(BJ)": 28.1, "CCSD(T)": 25.5, "ωB97M-V in C-PCM": 21.9}, "energy_without_thermal_terms_by_ωB97M-V_kJ_per_mol": -59.9, "centre": "Si2", "centre's_charge": 2.0, "centre's_neighbours": [{"atoms": "Si2–O7", "group": "OH₂, which leaves", "length_ang": 4.243, "bond_order": 0, "charge": -0.87, "hydrogen_bonds_accepted": 0}, {"atoms": "Si2–O1", "group": "OH", "length_ang": 1.604, "bond_order": 0.82, "charge": -0.94, "hydrogen_bonds_accepted": 1}, {"atoms": "Si2–O3", "group": "O(Si)", "length_ang": 1.611, "bond_order": 0.74, "charge": -1.02, "hydrogen_bonds_accepted": 0}, {"atoms": "Si2–O5", "group": "O(Si)", "length_ang": 1.613, "bond_order": 0.74, "charge": -1.02, "hydrogen_bonds_accepted": 0}, {"atoms": "Si2–F8", "group": "F", "length_ang": 1.614, "bond_order": 0.62, "charge": -0.59, "hydrogen_bonds_accepted": 0}]}], "barrier": {"at_25_C_kJ_per_mol": {"ωB97M-V": 59.0, "PBE0-D3(BJ)": 62.6, "LC-ωPBE-D3(BJ)": 68.1, "CCSD(T)": 69.2, "ωB97M-V in C-PCM": 57.2}, "range_over_the_methods_kJ_per_mol": 18.0, "that_range_as_percent_of_ωB97M-V's_barrier": 31, "by_ωB97M-V_it_runs": "from the separate reactants to saddle 1", "its_parts_by_ωB97M-V_kJ_per_mol": {"energy_in_a_vacuum": -89.1, "the_continuum": 60.3, "zero_point_energy": 17.6, "thermal_enthalpy": -9.3, "minus_T_times_entropy": 79.5}, "the_same_rise_by_the_structures'_B3LYP-D4_kJ_per_mol": 69.1}, "rates": [{"celsius": 25, "barrier_by_ωB97M-V_kJ_per_mol": 59.0, "log10_of_the_rate_per_second_with_1_mol_per_L_of_etchant": {"ωB97M-V": 2.5, "PBE0-D3(BJ)": 1.8, "r²SCAN-D4": 3.8, "LC-ωPBE-D3(BJ)": 0.9, "CCSD(T)": 0.7, "ωB97M-V in C-PCM": 2.8}, "log10_of_the_dilute_rate_constant_from_the_separate_reactants_by_ωB97M-V_L_per_mol_s": 2.5}, {"celsius": 80, "barrier_by_ωB97M-V_kJ_per_mol": 72.8, "log10_of_the_rate_per_second_with_1_mol_per_L_of_etchant": {"ωB97M-V": 2.1, "PBE0-D3(BJ)": 1.6, "r²SCAN-D4": 3.3, "LC-ωPBE-D3(BJ)": 0.8, "CCSD(T)": 0.6, "ωB97M-V in C-PCM": 2.4}}], "net_reaction": {"about": "That bond's reaction with the neutral reagent, between separate molecules in the continuum with no explicit water, each at 1 mol/L but for water, which is pure. Against eight measured equilibria, ωB97M-V's net reactions are 28 kJ/mol (109%) too favourable for the four in which HF replaces a borate's OH, and 6 (47%) off on average for the rest. Against the NBS tables (Wagman et al., J. Phys. Chem. Ref. Data 11, Suppl. 2, 1982), ωB97M-V in SMD hydrates a lone HF 14 kJ/mol (43%) too weakly, and a water 4 kJ/mol (16%) too strongly, which by itself makes the side with HF too high.", "smiles": "F + O[Si](O)(O[SiH3])O[SiH3] >> O + O[Si](F)(O[SiH3])O[SiH3]", "free_energy_at_25_C_kJ_per_mol": {"ωB97M-V": -30.9, "PBE0-D3(BJ)": -29.8, "r²SCAN-D4": -32.9, "LC-ωPBE-D3(BJ)": -29.9, "CCSD(T)": -32.2, "ωB97M-V in C-PCM": -28.4}, "energy_without_thermal_terms_by_ωB97M-V_kJ_per_mol": -40.3}, "other_saddles_or_held_points": {"about": "These are the structures' own B3LYP-D4 energies, with no thermal terms, above the reactants' complex. None is on the paths above.", "list": [{"between": ["the reactants' complex", "an adduct"], "is_a_saddle": true, "energy_kJ_per_mol": 60.1, "changing_bonds_ang": ["O–H 1.38", "Si–F 2.33", "F–H 1.03"]}, {"between": ["the reactants' complex", "intermediate 2"], "is_a_saddle": true, "energy_kJ_per_mol": 60.7, "changing_bonds_ang": ["Si–F 2.31", "O–H 1.38", "F–H 1.02"]}, {"between": ["intermediate 1", "an adduct"], "is_a_saddle": true, "energy_kJ_per_mol": 63.4, "changing_bonds_ang": ["O–H 1.43", "F–H 1.38", "O–H 1.05", "O–H 1.30", "O–H 1.13", "O–H 1.06"]}]}, "starts_in_the_search": 8775, "series": ["Si–OH, with OH or OSiH₃ on the centre, in which what changes is the number of OSiH₃ groups on the centre", "Si(OSiH₃)₂(OH)–OH with each etchant"], "structures_ang": {"the separate cluster": ["O -2.441 0.734 0.450", "Si -0.810 0.674 0.385", "O -0.113 2.071 0.872", "O -0.294 0.429 -1.129", "Si 0.935 0.482 -2.228", "O -0.396 -0.566 1.340", "Si 0.429 -1.984 1.510", "H -2.897 1.464 0.005", "H -0.295 2.407 1.763", "H 0.892 1.777 -2.947", "H 2.237 0.339 -1.533", "H 0.745 -0.633 -3.183", "H 1.373 -1.848 2.644", "H 1.174 -2.278 0.263", "H -0.540 -3.069 1.789"], "the reactants' complex": ["O -0.931 1.155 1.315", "Si -0.185 1.178 -0.124", "O 1.398 0.829 0.007", "Si 2.772 0.157 -0.595", "O -0.336 2.694 -0.693", "Si 0.407 4.017 -1.330", "O -0.808 0.091 -1.174", "F -2.769 -2.446 0.495", "F -3.291 -0.694 -0.881", "O -0.227 -2.642 -0.603", "O 1.038 -2.514 1.837", "O -1.338 -1.205 2.454", "H -1.089 0.270 1.762", "H 3.767 1.227 -0.839", "H 3.306 -0.799 0.405", "H 2.483 -0.558 -1.861", "H 1.839 3.723 -1.580", "H -0.261 4.372 -2.604", "H 0.289 5.145 -0.377", "H -1.776 -0.122 -1.125", "H -3.068 -1.555 -0.209", "H -0.255 -1.717 -0.926", "H -1.124 -2.756 -0.223", "H 0.706 -2.572 0.906", "H 1.824 -1.948 1.793", "H -0.461 -1.648 2.360", "H -1.911 -1.681 1.811"], "saddle 1": ["O 0.645 -1.235 0.797", "Si -0.490 -0.855 -0.346", "O -1.898 -1.682 -0.273", "Si -3.232 -1.712 0.698", "O 0.251 -1.561 -1.648", "Si 0.702 -1.237 -3.187", "O -0.578 0.702 -0.915", "F -1.381 0.178 1.427", "F 1.418 3.191 1.574", "O 1.918 2.053 -0.901", "O 3.208 -0.300 -0.035", "O -0.108 1.833 2.831", "H 0.410 -0.906 1.678", "H -4.092 -2.787 0.138", "H -3.998 -0.447 0.647", "H -2.906 -2.076 2.096", "H 1.666 -0.110 -3.240", "H -0.476 -0.893 -4.024", "H 1.348 -2.452 -3.741", "H 0.766 2.587 2.109", "H 1.798 2.518 -0.048", "H 2.865 0.556 -0.377", "H 1.056 1.607 -1.039", "H -1.045 1.284 -0.294", "H 2.401 -0.731 0.311", "H -0.621 1.161 2.266", "H 0.374 1.314 3.494"], "intermediate 1": ["O -0.773 -1.106 -0.707", "Si 0.171 0.292 -0.624", "O -1.016 1.091 0.411", "Si -1.879 2.460 0.154", "O 0.000 1.482 -1.787", "Si 0.624 1.761 -3.279", "O 1.360 0.430 0.573", "F 1.339 -0.524 -1.587", "F 0.577 -1.850 3.579", "O 1.977 -1.993 1.644", "O -1.586 -0.215 2.805", "O 0.494 -3.442 -0.096", "H -1.603 -1.027 -0.213", "H -2.767 2.365 -1.033", "H -1.018 3.662 0.007", "H -2.740 2.661 1.350", "H -0.001 3.008 -3.784", "H 0.308 0.657 -4.220", "H 2.095 1.952 -3.233", "H 1.042 0.921 1.345", "H 1.196 -1.931 2.743", "H 1.870 -1.100 1.224", "H 1.525 -2.615 1.012", "H -0.812 -0.764 3.037", "H -1.348 0.234 1.963", "H 0.001 -2.641 -0.404", "H 0.964 -3.768 -0.879"], "saddle 2": ["O 0.463 -0.478 1.283", "Si -0.771 -0.125 0.195", "O -1.396 1.418 0.114", "Si -2.606 2.200 0.906", "O -1.376 -1.344 -0.768", "Si -2.595 -2.434 -0.589", "O 0.407 0.318 -1.048", "F -1.949 -0.528 1.440", "F 3.845 1.622 0.159", "O 2.253 -1.596 -1.726", "O 1.782 2.296 -0.795", "O 3.143 -0.861 0.740", "H 0.147 -0.786 2.144", "H -3.925 1.563 0.668", "H -2.647 3.582 0.367", "H -2.355 2.273 2.367", "H -2.362 -3.343 0.560", "H -3.911 -1.769 -0.428", "H -2.627 -3.247 -1.831", "H 0.997 -0.414 -1.353", "H 1.113 1.360 -0.899", "H 2.683 -1.439 -0.845", "H 1.931 -2.509 -1.692", "H 2.747 2.004 -0.335", "H 1.337 2.912 -0.191", "H 3.469 0.056 0.552", "H 2.204 -0.729 1.007"], "intermediate 2": ["O -0.573 1.551 -0.853", "Si -1.170 0.129 -0.266", "O -1.252 -1.197 -1.264", "Si -2.406 -1.800 -2.270", "O -1.561 -0.001 1.344", "Si -2.933 0.243 2.218", "O 0.527 -0.495 0.239", "F -2.773 0.608 -0.669", "F 2.496 -0.646 -1.262", "O 4.072 -0.269 0.799", "O 1.902 0.542 2.255", "O 2.117 1.935 -1.309", "H 0.403 1.671 -0.938", "H -1.840 -3.021 -2.893", "H -3.635 -2.170 -1.526", "H -2.756 -0.837 -3.343", "H -4.020 -0.671 1.788", "H -3.405 1.646 2.117", "H -2.599 -0.046 3.634", "H 1.283 -0.603 -0.446", "H 4.429 -1.117 1.103", "H 2.208 2.298 -2.202", "H 3.538 -0.482 -0.014", "H 2.765 0.308 1.825", "H 1.885 1.510 2.283", "H 2.354 0.972 -1.390", "H 0.944 -0.060 1.038"], "saddle 3": ["O -0.238 1.439 -1.288", "Si -1.321 0.509 -0.493", "O -1.525 0.663 1.128", "Si -2.587 1.369 2.169", "O -1.833 -0.891 -1.171", "Si -1.498 -2.503 -1.145", "O 0.380 -0.684 0.154", "F -2.643 1.418 -0.942", "F 2.177 0.429 -1.351", "O 3.195 1.490 0.821", "O 1.442 0.215 2.496", "O 1.786 -1.036 -3.517", "H 0.707 1.146 -1.342", "H -2.128 1.056 3.543", "H -2.610 2.840 1.982", "H -3.954 0.828 1.972", "H -0.213 -2.802 -1.820", "H -2.591 -3.165 -1.898", "H -1.479 -3.035 0.237", "H 0.659 -0.431 1.072", "H 3.047 2.447 0.778", "H 1.952 -0.490 -2.708", "H 2.850 1.134 -0.041", "H 2.131 0.709 1.981", "H 1.933 -0.452 3.000", "H 1.193 -1.739 -3.214", "H 1.169 -0.462 -0.405"], "the products' complex": ["O -0.527 1.639 -0.389", "Si -1.670 0.580 -0.769", "O -2.300 -0.118 0.538", "Si -2.565 -0.358 2.146", "O -1.172 -0.532 -1.827", "Si -1.067 -2.133 -2.220", "O 2.267 -0.839 -1.469", "F -2.884 1.367 -1.484", "F 1.615 1.774 -1.541", "O 3.181 2.074 0.540", "O 1.255 -1.513 1.078", "O 0.985 1.094 1.941", "H 0.372 1.704 -0.919", "H -1.725 -1.487 2.606", "H -2.220 0.869 2.901", "H -3.997 -0.684 2.335", "H -0.184 -2.256 -3.399", "H -2.420 -2.642 -2.550", "H -0.518 -2.898 -1.077", "H 1.899 -1.112 -0.601", "H 2.631 2.027 -0.289", "H 0.342 1.366 1.253", "H 3.355 3.017 0.677", "H 0.372 -1.907 1.016", "H 1.111 -0.607 1.449", "H 1.834 1.457 1.594", "H 2.028 0.114 -1.542"]}, "run_times": ["search by a learned potential (OrbMol-v2) plus a model of solvation (27 atoms): 644 s on 32 vCPUs (AMD EPYC).", "convergence of saddles, with the descents to their ends, by B3LYP-D4 in C-PCM water, in PySCF, 6 runs (27 atoms): 569 to 1,121 s each on 8 vCPUs (AMD EPYC).", "relaxation of the lowest candidates by B3LYP-D4 in C-PCM water, in PySCF, 4 runs (27 atoms): 406 to 608 s each on 8 vCPUs (AMD EPYC).", "vibrations by B3LYP-D4 in C-PCM water, in PySCF, 7 runs (27 atoms): 496 to 665 s each on 32 vCPUs (AMD EPYC).", "search by a learned potential (OrbMol-v2) plus a model of solvation, 3 runs (12 to 15 atoms): 109 to 333 s each on 16 vCPUs (AMD EPYC).", "relaxation of the lowest candidates by B3LYP-D4 in C-PCM water, in PySCF, 5 runs (2 to 15 atoms): 12 to 327 s each on 4 vCPUs (AMD EPYC, Intel Xeon).", "vibrations by B3LYP-D4 in C-PCM water, in PySCF, 2 runs (14 to 15 atoms): 130 to 145 s each on 16 vCPUs (AMD EPYC).", "vibrations by B3LYP-D4 in C-PCM water, in PySCF, 3 runs (2 to 12 atoms): 7 to 189 s each on 4 vCPUs (AMD EPYC).", "search by a learned potential (OrbMol-v2) plus a model of solvation, 2 runs (2 to 3 atoms): 10 to 11 s each on 4 vCPUs (AMD EPYC).", "def2-TZVPD single points in PySCF, in four functionals in SMD water, and in ωB97M-V also in C-PCM and a vacuum, 12 runs (2 to 27 atoms): 11 to 2,102 s each on 4 vCPUs (AMD EPYC, Intel Xeon)."]}